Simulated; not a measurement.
{"material": "amorphous B₆₀N₄₀ at 2.316 g/cm³", "nominal_atomic_percent": {"B": 60.0, "N": 40.0}, "how_its_cells_were_made": "Learned potentials (NEPs) cooled 6 melts of about 100 atoms (starting temperature 3800 to 4200 K) at 8.5 to 150 K/ps, at the stated density. Of several coolings of each, the amorphous one of lowest energy was annealed by the learned potential PET-MAD. The amorphous ones were 3 from NEP89. VASP, in r²SCAN+rVV10 without spin, then relaxed each glass's atoms at 0 K. Springs hindered gas molecules from forming while it was hot. The density is an input. So fast a quench leaves far more dangling bonds than a real film has, and the composition may really crystallise or unmix.", "cells": 3, "density": {"method": "It's an input.", "g_per_cm3": 2.32}, "pressure": {"method": "The static pressure at that density, in r²SCAN+rVV10 by our DFT code.", "known_error": "It was within 1.5 GPa of VASP's in 19 films. It depends on the quench, and isn't a prediction of a deposited film's stress.", "gpa": -0.7}, "thermal_conductivity": {"method": "Calculated by the harmonic theory of Allen and Feldman, in r²SCAN+rVV10 without spin, by our plane-wave PAW DFT code. That relaxed each cell's atoms again at its volume, to 0.003 eV/Å, and found its force constants by perturbation theory, at 500 eV and the k-point (¼, ¼, ¼). They were interpolated to 4×4×4 wavevectors, with the long-ranged forces of the Born charges. A mode's diffusivity sums its couplings to the others by the heat flux, and we gave that sum's delta function a Gaussian's standard deviation of 2.3 meV, which is four spacings of the lower half of the modes. The modes have Bose–Einstein statistics, and the structure is frozen at every temperature. Anharmonicity, the long free paths of sound waves, any electrons' heat and a film's interfaces are left out.", "known_error": "It failed its check, and can read far too low. For 17 films of silicon nitride, silicon and carbon at room temperature, it gave a median 0.7 of the measured value, and 0.4 to 1.0 for eight in ten. It told them apart no better than one constant does. Hydrogenated silicon came out at a third of the measured value, and a bulk diamond-like carbon at under a tenth. Three carbon films read 0.8 to 1.5 at room temperature, and 0.4 to 0.9 at 100 K.", "numerical_tests": "In tests on ten networks' cells, more k-points moved the value at 300 K by 1% or less, and the Born charges' forces by up to 3%. Twice the atoms raised silicon's by 11%. VASP's force constants, with our own sum, agreed within about 1% in one cell.", "cautions": ["Some of these results are doubtful; see the notes after them."], "at_300_k_w_per_m_k": 1.52, "its_standard_error_over_the_cells": 0.03, "by_cell_at_300_k_w_per_m_k": {"1": 1.47, "2": 1.59, "3": 1.51}, "thermal_diffusivity_at_300_k_mm2_per_s": 0.723, "by_temperature_w_per_m_k": {"100 K": 0.422, "150 K": 0.741, "200 K": 1.04, "250 K": 1.31, "300 K": 1.52, "400 K": 1.85, "500 K": 2.06, "600 K": 2.2}, "notes_on_the_results": {"cautions": ["In every cell, halving or doubling the Gaussian changes the value at 100 K by 15 to 20%."]}}, "minimum_thermal_conductivity": {"method": "Cahill and Pohl's formula, for comparison, with the speeds of sound from Voigt's averages of VASP's r²SCAN+rVV10 elastic constants. For those a learned potential proposed how the ions follow a strain.", "known_error": "For 17 films, the value at 300 K was a median 0.75 of the measured one, and 0.55 to 1.5 for eight in ten. It told them apart no better than one constant does.", "longitudinal_and_transverse_speeds_km_per_s": [11.1, 6.3], "at_300_k_w_per_m_k": 1.8, "at_high_temperature_w_per_m_k": 3.1}, "thermodynamics": {"method": "Our harmonic sums over the same r²SCAN+rVV10 modes of our DFT code, at constant volume.", "known_error": "They weren't checked against measurements. They leave out anharmonicity, expansion, the glass transition and the configurational entropy.", "heat_capacity_j_per_g_k": {"100 K": 0.168, "150 K": 0.351, "200 K": 0.548, "250 K": 0.737, "300 K": 0.911, "400 K": 1.2, "500 K": 1.4, "600 K": 1.55}, "vibrational_entropy_at_300_k_j_per_k_and_mole_of_atoms": 7.19, "zero_point_energy_mev_per_atom": 139.0}, "vibrations": {"method": "Our sums over the same harmonic r²SCAN+rVV10 modes and Allen–Feldman diffusivities of our DFT code, with the cells pooled. A participation ratio is 1 where all atoms share a mode's energy equally.", "known_error": "They weren't checked against measurements. In four cells of various glasses, VASP's wavenumbers agreed within about 5 cm⁻¹ (root mean square). So small a cell describes the lowest band poorly, and overstates a localised mode's participation ratio.", "columns": ["per cent of the modes", "their mean diffusivity in mm²/s", "per cent of the conductivity at 300 K", "their mean participation ratio at Γ", "per cent of the infrared intensity at Γ, by the Born charges of every cell"], "by_wavenumber_per_cm": {"0 to 100": [0.5, 3.588, 6.1, null, 0.0], "100 to 200": [4.2, 1.107, 13.8, 0.38, 0.4], "200 to 300": [6.9, 0.875, 16.8, 0.43, 0.6], "300 to 400": [7.9, 0.743, 14.6, 0.45, 1.1], "400 to 500": [9.3, 0.706, 14.1, 0.49, 1.7], "500 to 600": [10.6, 0.655, 12.6, 0.49, 1.7], "600 to 700": [11.3, 0.574, 9.6, 0.47, 2.5], "700 to 800": [8.5, 0.568, 5.7, 0.47, 3.3], "800 to 900": [6.3, 0.48, 2.8, 0.37, 3.8], "900 to 1000": [5.8, 0.391, 1.6, 0.32, 7.0], "1000 to 1100": [6.2, 0.257, 0.8, 0.31, 10.9], "1100 to 1200": [7.9, 0.224, 0.7, 0.29, 19.0], "1200 to 1300": [6.7, 0.23, 0.4, 0.26, 23.3], "1300 to 1400": [5.1, 0.269, 0.3, 0.21, 16.4], "1400 to 1500": [2.3, 0.152, 0.1, 0.09, 5.2], "1500 to 1600": [0.4, 0.123, 0.0, 0.08, 1.5], "1800 to 1900": [0.1, 0.013, 0.0, 0.02, 0.6], "1900 to 2000": [0.1, 0.018, 0.0, 0.02, 1.1]}}, "dielectric_response": {"method": "Perturbation theory in r²SCAN+rVV10 by our DFT code, on a shifted 2×2×2 mesh, with the ions' part from the harmonic modes at Γ. One soft mode can dominate that part in a cell, so these are medians over every cell.", "known_error": "These weren't checked against measurements, and defect levels in a quenched cell's gap can inflate them. In 16 cells the electronic constant was a median 7% above that of a method in VASP, and the static one 11%.", "electronic_dielectric_constant": 6.1, "static_dielectric_constant": 8.96, "mean_born_charges_e": {"B": 1.49, "N": -2.24}}, "notes_on_the_results": {"remarks": ["3 of the 6 melts ended with crystallites or stacked layers, and are left out."]}, "run_times": ["r²SCAN+rVV10 relaxation, perturbation theory with a field and Allen–Feldman sums in our DFT code, 3 runs (100 atoms): 374 to 434 s each on 16 vCPUs (AMD EPYC)."]}